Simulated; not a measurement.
{"formula": "BiPt2Te3", "space_group": "P-3m1", "property": "band gap", "method": {"name": "HSE06, without phonons or spin–orbit coupling, but for the values that name the coupling", "program": "dft", "known_error": "In our tests HSE06 closed several narrow gaps, of up to 0.3 eV, and an optical one of 0.75 eV. A zero can also be false where the real crystal has a lower symmetry."}, "notes": ["The calculation keeps the crystal's symmetry, so it could miss a gap that needs orbitals or charges to order, or atoms to pair."], "structure": {"cell": {"a": 8.132, "c": 5.318}, "sites": [["Bi", "2d", "1/3", "2/3", 0.2927], ["Pt", "1a", 0, 0, 0], ["Pt", "3e", 0.5, 0, 0], ["Te", "6i", 0.1708, 0.8292, 0.7532]], "relaxed_in": "r²SCAN+rVV10", "starting_structure": "a calculated one from the Alexandria database"}, "values": {"band_gap_eV": 0.0, "band_gap_with_spin_orbit_eV": 0.0}, "ground_state": {"method": "r²SCAN+rVV10", "program": "dft", "energy_above_hull_meV_per_atom": 4, "band_gap_eV": 0.0, "band_gap_with_spin_orbit_eV": 0.0, "magnetic_order": "none"}, "notes_on_the_results": {"notes": ["When HSE06 is made self-consistent with spin–orbit coupling, there is still no gap."]}, "run_times": {"this_property": ["HSE06 single point with band energies (12 atoms, 60 k-points, bands at 8 k-points): 46 s on 16 vCPUs (AMD EPYC).", "HSE06 single point (12 atoms, 60 k-points): 47 s on 16 vCPUs (Intel Xeon Platinum 8259CL).", "r²SCAN+SOC single point with band energies (12 atoms, 112 k-points, with a search for the band edges over many further k-points): 19 s on 16 vCPUs (AMD EPYC).", "HSE06+SOC single point with band energies (12 atoms, 60 k-points, bands at 4 k-points): 10 min on 16 vCPUs (AMD EPYC).", "r²SCAN single point, 2 runs (12 atoms): 7 s (36 k-points) and 21 s (288 k-points) on 4 vCPUs (AMD EPYC).", "r²SCAN single point with band energies (12 atoms, 180 k-points, bands at 123 k-points): 13 s on 16 vCPUs (AMD EPYC).", "Together these used 3.3 vCPU-hours."]}}